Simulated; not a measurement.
{"subject": "Segregation of Mo in place of Ti to the (113) twin boundary of TiSi2 (C54)", "series": ["Guests in place of Ti at the (113) twin boundary of TiSi2 (C54), in which the guest changes", "Mo in place of Ti at the grain boundaries of TiSi2 (C54), in which the boundary changes"], "method": "Plane-wave PAW r²SCAN, at a cutoff of 450 eV, with no spin–orbit coupling, zero-point energy or entropy. The periodic cell has 144 sites and one guest for every 0.72 nm² of the boundary, 8.3 Å from its images. Its size is fixed, and its second boundary, whose atoms are held, is 14.3 Å away. The learned potential PET-MAD proposed forms at the boundary from 43 starts. r²SCAN relaxed 6 of those forms, mostly the likeliest to be lowest. The perfect crystal, in a cell of 96 sites, was searched likewise. Throughout, the perfect crystal included, the guest replaces one Ti atom. It may prefer another sort of site, which isn't compared here. A guest beside a vacancy wasn't tried, and a large one may lie lower there. Relaxations ran to 0.015 eV/Å, looser than the program's default, on 5 k-points with a Gaussian smearing of 0.25 eV. Each energy is a single point on 28 k-points, at a smearing of 0.15 eV, with a search for lower electronic states, extrapolated to no smearing. In those the program solves a few k-points and interpolates to the rest, which isn't its default, and the search's trials take a coarser mesh. The other cells' meshes are about as dense. The other methods are such single points on r²SCAN's lowest structures, scaled to their own volume of TiSi2: PBEsol (330 eV, lengths × 0.996) and RPBE (330 eV, lengths × 1.0114). Neighbours are an element's atoms up to 1.25 times as far as its nearest. A segregation energy is a form's energy less that of the guest's lowest form in the perfect crystal, so a negative one means that the boundary binds it. Whether the guest would dissolve or precipitate isn't tested.", "known_errors": "In our tests on 6 cases in conducting compounds, twice the area moved the lowest segregation energy by 0.03 eV on average (3% of the mean size, and at most 0.05 eV), and the change in the work of separation by 0.02 eV on average (2% of the mean size, and at most 0.03 eV). Harder searches on other potentials found a form over 0.05 eV lower, in the bulk or at the boundary, in 1 of 20 random cases, and on the faces in 1 of 20. The wider cells were of NiAl, RuAl and TiN, the searches were in those, ZrN and TaN, and neither had a silicide or an antisite.", "lab_check": "Too few measurements could be compared to pass or fail our segregation energies in conducting compounds. Against the only one, a loosely measured free energy in NiAl, r²SCAN bound the guest too strongly, by 438% of the measured size.", "clean_boundary": {"method": "r²SCAN", "crystal": "C54", "disorientation_deg": 68.98, "energy_J_m2": 1.369, "excess_volume_A": 0.21, "work_of_separation_J_m2": 2.84, "roomiest_hole_radius_A": 2.13, "roomiest_hole_radius_in_the_bulk_A": 1.74, "repeat_in_coincidence_cells": 1, "found_by": "A search of 7,218 trials on interatomic potentials, ranked by the learned PET-MAD, varied the grains' slide, the boundary's number of atoms and its repeat, at the crystal's composition. r²SCAN relaxed the lowest candidates, and this is the lowest of those that ended soundly, or the simplest that ties with it. Another form lies within 3% of its energy."}, "in_the_perfect_crystal": [{"form": "in place of Ti", "r²SCAN": {"site_without_the_guest": {"neighbours": "10 Si at a mean 2.67 Å and 4 Ti at a mean 3.19 Å", "Voronoi_volume_A3": 14.0}, "guest_to_neighbours_A": {"Si": [2.55, 2.55, 2.55, 2.55, 2.74, 2.74, 2.75, 2.75, 2.77, 2.77], "Ti": [3.19, 3.19, 3.2, 3.2]}, "guest_Voronoi_volume_A3": 14.1, "largest_move_of_the_host_A": 0.03, "guest_Bader_charge_e": 0.22}}], "at_the_boundary": [{"form": "in place of Ti, 1.2 Å from the plane", "such_places_per_nm2": 2.79, "r²SCAN": {"site_without_the_guest": {"neighbours": "8 Si at a mean 2.63 Å and 4 Ti at a mean 3.24 Å", "Voronoi_volume_A3": 15.1}, "guest_to_neighbours_A": {"Si": [2.46, 2.48, 2.5, 2.52, 2.58, 2.6, 2.67, 2.78], "Ti": [3.12, 3.12, 3.31, 3.32]}, "guest_Voronoi_volume_A3": 14.3, "largest_move_of_the_host_A": 0.24, "guest_Bader_charge_e": 0.08, "segregation_energy_eV": -0.04}}, {"form": "in place of Ti, 3.5 Å from the plane", "such_places_per_nm2": 2.79, "r²SCAN": {"site_without_the_guest": {"neighbours": "10 Si at a mean 2.67 Å and 4 Ti at a mean 3.21 Å", "Voronoi_volume_A3": 14.0}, "guest_to_neighbours_A": {"Si": [2.46, 2.52, 2.53, 2.56, 2.71, 2.72, 2.78, 2.79, 2.8, 2.82], "Ti": [3.15, 3.17, 3.25, 3.29]}, "guest_Voronoi_volume_A3": 14.0, "largest_move_of_the_host_A": 0.04, "guest_Bader_charge_e": 0.19, "segregation_energy_eV": 0.12}}, {"form": "in place of Ti, 1.3 Å from the plane (the roomiest site)", "such_places_per_nm2": 2.79, "r²SCAN": {"site_without_the_guest": {"neighbours": "8 Si at a mean 2.66 Å and 5 Ti at a mean 3.24 Å", "Voronoi_volume_A3": 15.9}, "guest_to_neighbours_A": {"Si": [2.46, 2.5, 2.51, 2.57, 2.63, 2.7, 2.71, 2.75], "Ti": [3.06, 3.15, 3.28, 3.39, 3.43]}, "guest_Voronoi_volume_A3": 15.4, "largest_move_of_the_host_A": 0.12, "guest_Bader_charge_e": 0.14, "segregation_energy_eV": 0.17}}, {"form": "in place of Ti, 2.9 Å from the plane (the tightest site)", "such_places_per_nm2": 2.79, "r²SCAN": {"site_without_the_guest": {"neighbours": "10 Si at a mean 2.65 Å and 4 Ti at a mean 3.19 Å", "Voronoi_volume_A3": 13.8}, "guest_to_neighbours_A": {"Si": [2.46, 2.56, 2.57, 2.59, 2.66, 2.69, 2.72, 2.74, 2.76, 2.81], "Ti": [3.17, 3.19, 3.19, 3.25]}, "guest_Voronoi_volume_A3": 13.9, "largest_move_of_the_host_A": 0.06, "guest_Bader_charge_e": 0.21, "segregation_energy_eV": 0.27}}, {"form": "in place of Ti, 0.5 Å from the plane", "such_places_per_nm2": 2.79, "r²SCAN": {"site_without_the_guest": {"neighbours": "10 Si at a mean 2.72 Å and 4 Ti at a mean 3.29 Å", "Voronoi_volume_A3": 15.3}, "guest_to_neighbours_A": {"Si": [2.53, 2.56, 2.61, 2.63, 2.64, 2.66, 2.73, 2.78, 2.97, 2.98], "Ti": [3.23, 3.27, 3.28, 3.35]}, "guest_Voronoi_volume_A3": 15.0, "largest_move_of_the_host_A": 0.1, "guest_Bader_charge_e": 0.27, "segregation_energy_eV": 0.31}}, {"form": "in place of Ti, 2.0 Å from the plane", "such_places_per_nm2": 2.79, "r²SCAN": {"site_without_the_guest": {"neighbours": "10 Si at a mean 2.67 Å and 3 Ti at a mean 3.16 Å", "Voronoi_volume_A3": 14.3}, "guest_to_neighbours_A": {"Si": [2.48, 2.55, 2.57, 2.6, 2.64, 2.65, 2.67, 2.81, 2.85, 2.9], "Ti": [3.09, 3.16, 3.23]}, "guest_Voronoi_volume_A3": 14.3, "largest_move_of_the_host_A": 0.16, "guest_Bader_charge_e": 0.2, "segregation_energy_eV": 0.34}}], "lowest_form": {"segregation_energy_eV": {"r²SCAN": -0.04, "PBEsol": 0.0, "RPBE": -0.05}, "agreement": "In r²SCAN, PBEsol and RPBE the value is within 0.05 eV of zero."}, "cohesion": {"method": "The cell is parted at a weak cut, though not the weakest, by 13 Å of vacuum, with a dipole correction, and relaxed. The change in the work of separation is the guest's energy on the faces less that in its lowest form at the boundary (Rice and Wang's measure), so a positive one strengthens it and a negative one embrittles it. This is ideal brittle parting, with no plasticity, and it matters only as far as the guest gathers there. r²SCAN relaxed 4 of the potential's forms on the faces.", "lab_check": "Too few measurements could be compared to pass or fail our changes to cohesion in conducting compounds. r²SCAN had the right sign for 0 of 2 guests that mechanical tests find to strengthen NiAl's boundaries, or for 2 of 2 with the guest left where the cut finds it. No other compound was checked.", "doubts": ["Some of these results are doubtful; see the notes after them."], "with_the_guest_in_its_lowest_form_on_or_just_under_either_face": {"form": "in place of Ti, 2.8 Å beneath the outermost plane of a face that ends in Si", "r²SCAN": {"site_without_the_guest": {"neighbours": "10 Si at a mean 2.76 Å and 4 Ti at a mean 3.19 Å", "Voronoi_volume_A3": 15.7}, "guest_to_neighbours_A": {"Si": [2.5, 2.52, 2.56, 2.63, 2.66, 2.7, 2.71, 2.72, 2.73, 2.74], "Ti": [3.12, 3.13, 3.26, 3.28]}, "guest_Voronoi_volume_A3": 13.8, "largest_move_of_the_host_A": 1.05, "guest_Bader_charge_e": 0.21, "change_in_work_function_eV": -0.04, "segregation_energy_eV": -0.05}, "change_in_work_of_separation_eV_per_guest": {"r²SCAN": -0.01, "PBEsol": -0.11, "RPBE": -0.04}, "at_this_coverage": {"r²SCAN": {"J_m2": 0.0, "percent_of_the_clean_work": -0.1}}, "agreement": "In PBEsol it lowers the work of this parting, which may not be the easiest. In r²SCAN and RPBE the value is within 0.05 eV of zero. They span 0.10 eV, or 91% of the largest."}, "with_the_guest_left_where_that_cut_finds_it": {"form": "in place of Ti, 1.1 Å beneath the outermost plane of a face that ends in Si, though open to the vacuum", "r²SCAN": {"site_without_the_guest": {"neighbours": "7 Si at a mean 2.66 Å and 3 Ti at a mean 3.19 Å"}, "guest_to_neighbours_A": {"Si": [2.43, 2.48, 2.51, 2.58, 2.58, 2.6, 3.01], "Ti": [3.08, 3.1, 3.24]}, "largest_move_of_the_host_A": 0.21, "guest_Bader_charge_e": 0.16, "change_in_work_function_eV": 0.0, "segregation_energy_eV": 0.41}, "change_in_work_of_separation_eV_per_guest": {"r²SCAN": 0.45, "PBEsol": 0.37, "RPBE": 0.41}, "at_this_coverage": {"r²SCAN": {"J_m2": 0.1, "percent_of_the_clean_work": 3.5}}, "agreement": "The methods agree on the sign. In r²SCAN, PBEsol and RPBE it raises the work of this parting, which isn't the easiest. They span 0.08 eV, or 18% of the largest."}, "notes_on_the_results": {"doubts": ["So its faces are metastable, and the value of a guest that disturbs them is unsure by up to about 0.5 eV."]}}, "structure": {"about": "The lowest form at the boundary, relaxed in r²SCAN, in Å, from the guest outwards. The boundary is normal to z.", "cell": [[9.515, 0.0, 0.0], [3.6, 7.522, 0.0], [0.0, 0.0, 28.52]], "atoms": "Mo 0.00 0.00 0.00; Si 0.05 0.08 -2.46; Si -0.01 2.37 -0.75; Si 1.16 -0.75 2.09; Si -2.18 0.92 0.89; Si -0.03 -2.17 -1.39; Si -2.25 -1.21 -0.45; Si 2.33 1.01 0.83; Si 2.46 -1.20 -0.46; Ti -2.40 1.20 -1.59; Ti 2.38 1.20 -1.62; Si -0.04 2.29 2.26; Ti -1.22 -1.65 2.60; Ti 1.16 -3.01 0.81; Si 2.33 -1.00 -3.14; Si -2.42 -1.00 -3.12; Si -0.02 0.02 4.08; Si -2.23 3.43 -0.30; Si -3.58 -0.77 2.15; Si 2.53 3.43 -0.31; Ti 2.44 1.17 3.30; Ti -2.39 1.19 3.34; Si 1.14 1.92 -3.75; Si -1.16 2.98 -2.98; Ti -0.03 -2.17 -3.95; Si 2.29 3.41 1.95; Ti 2.34 -3.34 -2.22; Si -2.49 3.40 1.96; Si 1.16 -2.93 3.44; Ti -2.44 -3.36 -2.21; Ti 3.53 -1.67 2.64; Ti 4.75 0.08 0.11; Ti -3.61 -2.98 0.83; Ti -1.22 0.75 -4.54; Si 4.78 0.10 -2.42; Si 4.78 2.39 -0.83; Si -4.80 -2.16 -1.36; Si 1.19 -0.40 -5.31; Si 2.34 -1.14 4.84; Si -2.42 -1.15 4.82; Ti -0.03 2.39 4.98; Si -3.62 1.91 -3.75; Si 3.61 2.99 -3.00; Si 4.72 2.31 2.35; Si -3.60 -2.93 3.46; Ti 3.55 0.75 -4.54; Si 2.32 3.52 4.34; Ti -0.01 -2.24 5.64; Si -2.44 3.54 4.35; Si -2.39 -3.30 -4.75; Si 2.37 -3.31 -4.75; Si 4.74 0.03 4.11; Si -1.26 -1.50 -6.08; Si -3.56 -0.41 -5.30; Si 2.39 1.21 5.83; Si -2.37 1.21 5.84; Si -1.24 3.10 -5.50; Ti -4.79 -2.17 -3.93; Si -0.05 0.11 6.59; Ti 1.15 1.96 -6.30; Si 3.50 -1.50 -6.08; Si -1.20 0.81 -7.09; Si 3.51 3.11 -5.51; Ti 4.73 2.40 5.02; Ti 1.14 -2.66 -6.88; Ti -3.60 1.96 -6.30; Si 2.35 -3.39 6.46; Si -2.42 -3.40 6.45; Ti -4.77 -2.23 5.64; Ti 2.34 -1.03 7.38; Ti -2.41 -1.03 7.38; Si -1.23 3.02 7.17; Si 1.13 -0.30 -7.81; Si 3.56 0.81 -7.09; Si 4.70 0.11 6.61; Ti -3.62 -2.66 -6.88; Ti 1.17 1.87 7.96; Si -0.01 -2.19 8.18; Si 3.52 3.02 7.18; Si -3.63 -0.30 -7.80; Si -0.07 2.63 -8.43; Ti -1.27 -1.45 -8.62; Si -2.38 3.72 -7.66; Si 2.38 3.72 -7.66; Si -1.18 0.72 8.76; Ti -3.59 1.87 7.97; Ti 3.49 -1.45 -8.62; Si 3.57 0.72 8.76; Si 1.12 -0.40 9.51; Ti 2.34 1.44 -9.26; Ti -2.42 1.44 -9.26; Si -4.77 -2.19 8.18; Si 2.30 -3.29 8.96; Si 1.12 -2.54 -9.42; Si -2.46 -3.29 8.95; Si -0.01 0.31 -9.91; Si 4.68 2.63 -8.43; Si -3.63 -0.40 9.51; Ti -1.20 3.07 9.72; Si -3.63 -2.54 -9.42; Ti -1.23 -1.54 10.33; Si 1.21 1.91 10.51; Ti 3.55 3.07 9.72; Si -1.29 -3.72 -10.17; Si 4.75 0.31 -9.91; Ti 3.53 -1.54 10.33; Si 2.30 -0.74 -10.79; Si -2.46 -0.74 -10.79; Si -3.55 1.91 10.51; Ti -0.12 2.67 -10.97; Si -1.25 0.83 11.27; Si 1.17 -2.70 11.14; Ti -0.07 -2.00 -11.60; Si 3.51 0.83 11.28; Si -3.58 -2.71 11.14; Ti 1.18 -0.36 12.04; Ti 4.64 2.67 -10.97; Si 2.36 1.51 -11.94; Si -2.40 1.51 -11.94; Si 0.04 0.42 -12.31; Si -6.04 -3.72 -10.17; Ti -3.58 -0.36 12.05; Si 2.33 3.71 11.85; Si -2.43 3.72 11.85; Si 2.28 -2.90 -12.13; Si -2.48 -2.90 -12.13; Ti -4.83 -2.00 -11.60; Ti -0.02 2.61 12.66; Si -1.20 -1.55 12.90; Si 4.79 0.42 -12.31; Si 3.56 -1.55 12.90; Ti 2.34 -0.69 -13.43; Ti -2.41 -0.69 -13.43; Si 2.34 1.45 13.44; Si -0.02 2.82 -13.43; Si -2.42 1.45 13.44; Ti 4.74 2.61 12.66; Si -0.17 0.38 13.95; Si 1.04 -2.50 13.80; Si -3.72 -2.50 13.80; Si 4.73 2.82 -13.43; Ti -1.21 -3.75 -14.13; Si 4.59 0.38 13.95; Ti -5.97 -3.75 -14.13"}, "run_times": ["relaxations with the learned potential PET-MAD, which propose the guest's sites, 3 runs (96 to 144 atoms): 57 to 277 s each on 16 vCPUs (AMD EPYC).", "r²SCAN relaxation, 17 runs (96 to 144 atoms): 79 to 811 s each on 8 vCPUs (AMD EPYC, AMD EPYC 9755, Intel Xeon).", "r²SCAN single point, with a search for lower electronic states, in the DFT code, 2 runs (96 atoms): 330 to 434 s each on 8 vCPUs (AMD EPYC).", "PBEsol stresses of the perfect crystal, for its lattice, in the DFT code (6 atoms): 76 s on 16 vCPUs (AMD EPYC).", "PBEsol single point, with a search for lower electronic states, in the DFT code, 2 runs (96 atoms): 165 to 173 s each on 8 vCPUs (AMD EPYC).", "RPBE stresses of the perfect crystal, for its lattice, in the DFT code (6 atoms): 59 s on 16 vCPUs (AMD EPYC).", "RPBE single point, with a search for lower electronic states, in the DFT code, 2 runs (96 atoms): 144 to 154 s each on 8 vCPUs (AMD EPYC).", "r²SCAN single point, with a search for lower electronic states, in the DFT code, 8 runs (144 atoms): 432 to 745 s each on 16 vCPUs (AMD EPYC, Intel Xeon).", "PBEsol single point, with a search for lower electronic states, in the DFT code, 5 runs (144 atoms): 265 to 434 s each on 16 vCPUs (AMD EPYC, AMD EPYC 9755, Intel Xeon).", "RPBE single point, with a search for lower electronic states, in the DFT code, 5 runs (144 atoms): 263 to 514 s each on 16 vCPUs (AMD EPYC, Intel Xeon).", "r²SCAN single point, with a search for lower electronic states, in the DFT code, 3 runs (144 atoms): 67 to 73 s each on one H100."]}